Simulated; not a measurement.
{"formula": "DyNbO4", "space_group": "I4_1/a", "property": "point defect", "of": {"defect": "Cl on O's site"}, "method": {"name": "r²SCAN supercell at one k-point, searched from several starting structures in PBEsol, relaxed in VASP, given its energies by single points in our DFT code, corrected for its size, and set against HSE06's band edges", "program": "VASP 6.6.1 for the supercells' structures, with our DFT code for their energies, our DFT code for the band edges and the permittivity, and pydefect 0.10.1 for the correction", "known_error": "Twenty donors' levels were 0.15 eV from measured ones on average, but the seven deeper than 0.1 eV were 0.4 off and the worst 1.4; formation energies were 0.5 eV off for Schottky and Frenkel pairs, nearly all in halides, and a like calculation of neutral oxygen vacancies was 0.8 eV off. All those tests but the oxygen vacancies' had VASP's energies for the supercells, and not our DFT code's. The cells weren't relaxed again in our DFT code, which would usually change the energies only slightly. A capture's relaxation and emission peak are more sensitive to that."}, "notes": ["Charges from +1 to −1 were calculated, in a supercell of 60 atoms whose images lie 9.9 Å apart. There, at one mean-value k-point, away from Γ, VASP relaxed ten defect structures with PBEsol, and then, with r²SCAN, the best at each charge that the defect held. A relaxation stops, often at its first step in the second functional, once it is predicted to gain under 4 meV more in the first or 8 meV in the second, and that gain is counted. One that runs out of steps may have up to 50 meV left. The size correction (after Kumagai and Oba) uses a static permittivity of 14 to 21 by axis.", "Aligned by the mean electrostatic potential, HSE06's valence-band top lies 0.70 eV below r²SCAN's, and its conduction-band bottom 0.45 eV above r²SCAN's, whose gap is 4.31 eV with the supercell's settings. The 4f electrons of Dy are held in the core, so any band edge, level or trapping that they would bring is left out. Unless it is said below, a deep level stays put while those edges move, so its depth changes by that edge's shift.", "The competing phases have Dy only as trivalent, so a real phase with another valence could raise the defect's least cost.", "Only the nearest neighbours are listed, so longer bonds may be left out. In such a compound of Nb, HSE06's gap may be too wide as well as too narrow, and the levels' depths err with it. The edges' error also passes into the formation energies of charged states, and of those with a shallow or localised carrier.", "The remaining notes are on the crystal's structure and ground state.", "Dy is calculated as trivalent, with its 4f electrons held in the core, so their moment and levels are left out. Its PAW file is pslibrary's, regenerated with an added f projector that was set by agreement with VASP.", "The gap in r²SCAN is usually too narrow, but the 4f levels that are left out, above all Pr's and Tb's, can really lie inside a wide gap, and make the real one narrower still."], "caution": "Some of these results are doubtful; see the notes after them.", "values": {"host_band_gap_eV": 5.46, "stable_charges": [1, 0, -1], "transition_levels": [{"charges": "+1/0", "above_valence_band_eV": 4.0, "below_conduction_band_eV": 1.46, "kind": "electron localised at the defect"}, {"charges": "0/-1", "above_valence_band_eV": null, "below_conduction_band_eV": null}], "formation_energy_with_fermi_level_at_valence_band_top_eV": {"+1": -1.74, "0": 2.26, "-1": 6.88}, "formation_energy_with_fermi_level_in_mid_gap_eV": 0.99, "growth_for_these_energies": {"favours_the_defect": "most", "chemical_potentials_from_elements_at_0_K_eV": {"Cl": -2.07, "O": -4.05}, "in_equilibrium_with": ["solid DyCl₃ from the Materials Project", "solid Nb₂O₃ (structure by analogy)", "solid DyOCl from the Materials Project"]}, "unpaired_electrons": {"+1": 0, "0": 1, "-1": 0}, "capture_of_a_carrier": {"charge_before": 0, "captures": "hole", "zero_phonon_line_eV": 4.0, "relaxation_energy_eV": 0.86, "mean_phonon_energy_meV": 76, "huang_rhys_factor": 11.3, "classical_barrier_to_nonradiative_capture_eV": 2.88, "emission_peak_if_radiative_eV": 3.14, "emission_width_at_300_K_eV": 0.63}}, "structure": {"origin_choice": 2, "cell": {"a": 5.191, "c": 10.965}, "sites": [["Dy", "4a", 0, 0.25, 0.125], ["Nb", "4b", 0, 0.25, 0.625], ["O", "16f", 0.1778, 0.0003, 0.2852]], "relaxed_in": "r²SCAN", "starting_structure": "a calculated one from the Materials Project"}, "ground_state": {"method": "r²SCAN", "program": "our DFT code", "energy_above_hull_meV_per_atom": 0, "magnetic_order_without_4f_moments": "none"}, "notes_on_the_results": {"notes": ["The formation energies and levels are from single points in our DFT code with r²SCAN, at the same k-point, on the structures that VASP relaxed: the perfect cell's and the defect's at charges of +1, 0 and −1, and also as the trapped electron distorts it. The elements' energies are our DFT code's too, as the chemical potentials are. The structures, the spins, the orbitals that decide which states count and the relaxation that follows a capture are VASP's. So are r²SCAN's own gap and band edges above, and the energy by which the perfect crystal traps a carrier, which therefore compares only roughly with the energies here. Our DFT code holds the 4f electrons of Dy in the core too, with an f projector that was set by agreement with VASP.", "At the level (+1/0) the electron is localised on a single Nb (one with 1 Cl and 4 O neighbours). Its energy is taken from the orbital that it fills, in the distorted cell with that orbital empty, since r²SCAN would spread it out, and moves with the conduction-band bottom from r²SCAN to HSE06. The level (0/−1) isn't settled, since if the localised electron comes out too deep, it comes out too near the conduction band. The crossing (+1/−1) doesn't depend on that, and lies 4.31 eV above the valence-band top.", "At a charge of +1, it has 2 Nb at 2.41 to 2.86 Å, 2 Dy at 2.61 Å and 6 O at 2.73 to 2.89 Å, where O had 2 Nb at 1.87 to 2.75 Å, 2 Dy at 2.33 to 2.37 Å and 6 O at 2.71 to 2.81 Å. At a charge of −1, it has 2 Nb at 2.50 to 2.82 Å, 2 Dy at 2.64 to 2.69 Å and 8 O at 2.77 to 3.05 Å, where O had 2 Nb at 1.87 to 2.75 Å, 2 Dy at 2.33 to 2.37 Å and 8 O at 2.71 to 2.99 Å, and lies 0.3 Å off the site, and one Nb atom has moved 0.9 Å away from the defect's site. At a charge of 0 the defect has the localised electron. 75% of its orbital is on one Nb, with 8% on one O nearby. The Nb's 4 bonds to O, of 1.84 to 2.01 Å, lengthen by between 0.02 and 0.12 Å, and its bond to Cl, of 2.41 Å, shortens by 0.03 Å.", "At a charge of 0 the defect can capture a hole from the valence-band top, which frees 4.00 eV. The atoms then move, by 3.0 amu^½ Å in mass-weighted distance, and give 0.86 eV to phonons, so the emission peaks at 3.14 eV. Of that relaxation, 0.34 eV is the correction for the cell's size, mostly for the ions' polarisation beyond it. The motion and its forces are only those within the cell. By the forces that set off that motion, the phonons' mean energy is 76 meV, and so the Huang–Rhys factor is 11. That makes the band 0.60 eV wide at half its height in the cold, and 0.63 eV at 300 K. The two states' parabolas cross 2.9 eV up, which is the classical barrier to capture without light. Any error in HSE06's gap passes into these energies. Stiff modes rule the phonons' mean energy, so the Huang–Rhys factor is a lower bound. The hole is taken from its band's edge, though by this method it first traps itself in this crystal, by 0.39 eV, which would lower the zero-phonon line by as much. In our tests in GaN, this method's emission peaks were 0.15 to 0.9 eV too low.", "By this method an electron also traps itself in the perfect crystal, by 0.70 eV, so no more than the rest of its depth binds it to the defect.", "These numbers aren't settled, and are only for information. Counted from the valence-band top, the runs put the level (0/−1) at 4.62 eV.", "Cl₂ and O₂ are taken as no richer than at 1000 K and 1 bar, and all else is at 0 K. With the Fermi level less than 1.74 eV above the valence-band top its energy is below zero, so it would form until it had pushed the Fermi level back.", "Another form of this crystal is 3 meV per atom lower, so this one may be unstable to a distortion that this supercell can't hold."]}, "run_times": {"this_property": ["Our DFT code, r²SCAN single point (12 atoms, 75 k-points): 5 s on 4 vCPUs (Intel Xeon).", "Our DFT code, HSE06 single point with band energies (12 atoms, 32 k-points, bands at 3 k-points): 28 s on 16 vCPUs (AMD EPYC).", "Our DFT code, r²SCAN single point with band energies (12 atoms, 128 k-points, bands at 4 k-points): 5 s on 4 vCPUs (Intel Xeon).", "Our DFT code, r²SCAN DFPT Γ-point phonons, permittivity and Born charges with their ground state (12 atoms, 75 k-points): 5.8 min on 4 vCPUs (Intel Xeon 6975P-C).", "pydefect, finite-size charge corrections, 14 runs: 2 to 4 s each on 4 vCPUs (AMD EPYC), summing to 30 s.", "Our DFT code, r²SCAN single point, 5 runs (60 atoms, 1 k-point): from 10 s to 20 s (spin-polarised) on 16 vCPUs (Intel Xeon), summing to 65 s.", "Our DFT code, r²SCAN single point with band energies (12 atoms, 128 k-points, bands at 15 k-points): 5 s on 16 vCPUs (Intel Xeon).", "Its runs, timed or not, include those on the perfect crystal, and any on an element, but not those behind its hull of competing phases."]}}